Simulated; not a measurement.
{"formula": "Ba8AgGe2", "space_group": "C2/m", "property": "magnetic ground state among collinear orders", "method": {"name": "r²SCAN", "program": "dft", "known_error": "On metals with no moment on V to Ni or in an f shell in our tests, it told rightly whether a magnet has a net moment or is an antiferromagnet in 4 of 7, gave moments to 7 of 18 that have no magnetic order, and made weak magnets' moments several times too large. Its competing phases and elements may have used any of our builds. Put on one zero, their energies agreed within 0.13 meV per atom in nine of ten, but about one magnetic run in fifty ended in another state."}, "notes": ["The moments are spins alone, and a site's is that within a sphere whose radius is about 0.4 of its atom's shortest bond.", "A label such as Ba1 counts that element's sites, in the structure's order.", "r²SCAN can give a metal moments that are too large, or that the real one lacks, and can choose the wrong order."], "caution": "Some of these results are doubtful; see the notes after them.", "structure": {"cell": {"a": 23.054, "b": 5.445, "c": 7.95, "beta": 103.91}, "sites": [["Ba", "4i", 0.0926, 0, 0.4483], ["Ba", "4i", 0.1748, 0, 0.9797], ["Ba", "4i", 0.2858, 0, 0.6577], ["Ba", "4i", 0.4521, 0, 0.1873], ["Ag", "2a", 0, 0, 0], ["Ge", "4i", 0.3135, 0, 0.2695]], "relaxed_in": "r²SCAN", "starting_structure": "a calculated one from the Alexandria database"}, "values": {"magnetic_order": "ferromagnetic", "kind_of_order_is_decided_in_this_method": false, "net_moment_μB_per_formula_unit": 1.49, "magnetisation_T": 0.036, "site_moments_μB": {"Ba1": 0.05, "Ba2": 0.06, "Ba3": 0.12}, "spin_polarisation_at_fermi_level_percent": -9, "list_of_orders": [{"order": "weak moments", "energy_meV_per_magnetic_atom": 0}, {"order": "weak moments with another filling of the orbitals", "energy_meV_per_magnetic_atom": 13.6}, {"order": "no moments", "energy_meV_per_magnetic_atom": 71}]}, "ground_state": {"method": "r²SCAN", "program": "dft", "energy_above_hull_meV_per_atom": 51}, "notes_on_the_results": {"notes": ["By their coarse meshes of k-points, the list's energies can be several meV off.", "The polarisation is averaged over about 0.1 eV, and is negative since it favours the minority spin.", "The magnetic order is undecided, since a rougher run with opposed spins, which are slight within the atomic spheres, ended near or below parallel spins and wasn't followed up. The values are for the lowest of the other states.", "No state is clearly lower than this one, of those found from seven collinear starts. The list's distances and energies, per magnetic atom, are from rougher runs with fewer k-points, on the structure relaxed from parallel spins. With the two compared states relaxed and with the full k-points, the best other state, which has no moments, lies 39 meV per magnetic atom higher. Most of the moment lies outside the spheres of the atoms that count as magnetic, so these energies aren't couplings between those atoms' spins. The list leaves out further states, from +13.6 up. One rougher run, whose opposed spins are slight within the atomic spheres, ended 1.5 meV per magnetic atom below parallel spins, and isn't counted among the other states. So parallel spins may lead by less or not at all. The atoms that count as magnetic here are 1/4 of the Ba."]}}